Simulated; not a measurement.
{"series": "Permittivity and gap: a (110) superlattice of perovskite SrTiO₃ and LaAlO₃, stress-free", "what_changes": "the number of planes of each", "about": "These values are gathered from the members' own records, and the series may have further members that aren't given here. A pair of members is compared in the methods that have both. The methods disagree on it if two put it in opposite orders, each by more than any stated margin, and it's otherwise too close to tell if one is within that margin. Signs are counted likewise. A percentage is null where the mean size is within the margin. Agreement between methods doesn't show that they're right.", "quantities": [{"quantity": "1000 over the mean static permittivity", "methods_and_checks": [{"for": ["SrTiO₃ alone"], "about": "DFT in VASP at 0 K, in small ordered cells, from structures that the learned potential PET-MAD proposed. Each functional has its own relaxations. A ferroelectric cell's permittivity is that of one frozen domain. So a dopant or strain that makes it more polar can lower it here, and yet raise it at room temperature, by bringing the Curie point nearer. No such permittivity has a check against measurements. Of the checks against measurements that bear on such cells, r²SCAN+rVV10 passed 2 and missed 2, as the members' records say. Undoped SrTiO₃ is slightly ferroelectric here in r²SCAN+rVV10 and PBEsol, but not in the LDA, so a change that undoes this can raise its permittivity. The real crystal isn't polar even when cold, because of its ions' quantum motion, which is left out here."}, {"for": ["3 and 1", "1 and 1", "2 and 2"], "about": "DFT in VASP at 0 K, in small ordered cells, from structures that the learned potential PET-MAD proposed. Each functional has its own relaxations. A ferroelectric cell's permittivity is that of one frozen domain. So a dopant or strain that makes it more polar can lower it here, and yet raise it at room temperature, by bringing the Curie point nearer. No such permittivity has a check against measurements. Of the checks against measurements that bear on such cells, r²SCAN+rVV10 passed 2 and missed 2, as the members' records say. None was of a superlattice. Undoped SrTiO₃ is slightly ferroelectric here in r²SCAN+rVV10 and PBEsol, but not in the LDA, so a change that undoes this can raise its permittivity. The real crystal isn't polar even when cold, because of its ions' quantum motion, which is left out here."}], "members": [{"member": "SrTiO₃ alone", "note": "By formal charges, its ions' shifts give a polarisation in µC/cm² of 8.6 in r²SCAN+rVV10, 13.5 in PBEsol and 0 in the LDA. Its own record lists a doubt.", "r²SCAN+rVV10": 1.5, "PBEsol": 3.1, "LDA": 1.5}, {"member": "3 and 1", "note": "Its own record lists a doubt.", "r²SCAN+rVV10": 9.5, "PBEsol": 7.6, "LDA": 11.8}, {"member": "1 and 1", "note": "Its own record lists a doubt.", "r²SCAN+rVV10": 24.8, "PBEsol": 22.5, "LDA": 25.6}, {"member": "2 and 2", "r²SCAN+rVV10": 20.7, "PBEsol": 18.8, "LDA": 22.2}], "agreement": {"margin": 0.4, "all methods": {"on_each_member's_sign": {"agree": 4, "disagree": 0}, "on_each_pair's_order": {"agree": 6, "disagree": 0}}, "PBEsol against r²SCAN+rVV10": {"on_each_member's_sign": {"agree": 4, "disagree": 0}, "on_each_pair's_order": {"agree": 6, "disagree": 0}, "mean_difference": -1.12, "mean_absolute_difference_as_percent_of_the_mean_size": 13.6, "mean_absolute_difference_in_changes_between_members_as_percent_of_their_mean_size": 14.4}, "LDA against r²SCAN+rVV10": {"on_each_member's_sign": {"agree": 4, "disagree": 0}, "on_each_pair's_order": {"agree": 6, "disagree": 0}, "mean_difference": 1.15, "mean_absolute_difference_as_percent_of_the_mean_size": 8.1, "mean_absolute_difference_in_changes_between_members_as_percent_of_their_mean_size": 9.4}}}, {"quantity": "the gap, in eV", "methods_and_checks": [{"for": ["SrTiO₃ alone"], "about": "DFT in VASP at 0 K, in small ordered cells, from structures that the learned potential PET-MAD proposed. Each functional has its own relaxations, but for the hybrids and any G₀W₀, which are on the r²SCAN+rVV10 structures. Of the checks against measurements that bear on such cells, HSE06 passed 1 and missed none, as the members' records say."}, {"for": ["3 and 1", "1 and 1", "2 and 2"], "about": "DFT in VASP at 0 K, in small ordered cells, from structures that the learned potential PET-MAD proposed. Each functional has its own relaxations, but for the hybrids and any G₀W₀, which are on the r²SCAN+rVV10 structures. Of the checks against measurements that bear on such cells, HSE06 passed 1 and missed none, as the members' records say. None was of a superlattice."}], "members": [{"member": "SrTiO₃ alone", "note": "Its own record lists a doubt.", "r²SCAN+rVV10": 2.38, "PBEsol": 2.12, "LDA": 1.98, "HSE06": 3.49, "dielectric-dependent hybrid": 3.42}, {"member": "3 and 1", "note": "Its own record lists a doubt.", "r²SCAN+rVV10": 2.51, "PBEsol": 2.18, "LDA": 2.19, "HSE06": 3.65, "dielectric-dependent hybrid": 3.68}, {"member": "1 and 1", "note": "Its own record lists a doubt.", "r²SCAN+rVV10": 2.99, "PBEsol": 2.66, "LDA": 2.67, "HSE06": 4.18, "dielectric-dependent hybrid": 4.36}, {"member": "2 and 2", "r²SCAN+rVV10": 2.78, "PBEsol": 2.45, "LDA": 2.44, "HSE06": 3.93, "dielectric-dependent hybrid": 4.08}], "agreement": {"margin": 0.02, "all methods": {"on_each_member's_sign": {"agree": 4, "disagree": 0}, "on_each_pair's_order": {"agree": 6, "disagree": 0}}, "PBEsol against r²SCAN+rVV10": {"on_each_member's_sign": {"agree": 4, "disagree": 0}, "on_each_pair's_order": {"agree": 6, "disagree": 0}, "mean_difference": -0.312, "mean_absolute_difference_as_percent_of_the_mean_size": 11.7, "mean_absolute_difference_in_changes_between_members_as_percent_of_their_mean_size": 10.0}, "LDA against r²SCAN+rVV10": {"on_each_member's_sign": {"agree": 4, "disagree": 0}, "on_each_pair's_order": {"agree": 6, "disagree": 0}, "mean_difference": -0.345, "mean_absolute_difference_as_percent_of_the_mean_size": 12.9, "mean_absolute_difference_in_changes_between_members_as_percent_of_their_mean_size": 12.4}, "HSE06 against r²SCAN+rVV10": {"on_each_member's_sign": {"agree": 4, "disagree": 0}, "on_each_pair's_order": {"agree": 6, "disagree": 0}, "mean_difference": 1.15, "mean_absolute_difference_as_percent_of_the_mean_size": 43.1, "mean_absolute_difference_in_changes_between_members_as_percent_of_their_mean_size": 11.9}, "dielectric-dependent hybrid against r²SCAN+rVV10": {"on_each_member's_sign": {"agree": 4, "disagree": 0}, "on_each_pair's_order": {"agree": 6, "disagree": 0}, "mean_difference": 1.22, "mean_absolute_difference_as_percent_of_the_mean_size": 45.8, "mean_absolute_difference_in_changes_between_members_as_percent_of_their_mean_size": 53.3}}}, {"quantity": "1000 over the static permittivity normal to the layers", "methods_and_checks": ["DFT in VASP at 0 K, in small ordered cells, from structures that the learned potential PET-MAD proposed. Each functional has its own relaxations. A ferroelectric cell's permittivity is that of one frozen domain. So a dopant or strain that makes it more polar can lower it here, and yet raise it at room temperature, by bringing the Curie point nearer. No such permittivity has a check against measurements. Of the checks against measurements that bear on such cells, r²SCAN+rVV10 passed 2 and missed 2, as the members' records say. None was of a superlattice. Undoped SrTiO₃ is slightly ferroelectric here in r²SCAN+rVV10 and PBEsol, but not in the LDA, so a change that undoes this can raise its permittivity. The real crystal isn't polar even when cold, because of its ions' quantum motion, which is left out here."], "members": [{"member": "3 and 1", "note": "Its own record lists a doubt.", "r²SCAN+rVV10": 11.0, "PBEsol": 9.3, "LDA": 12.9}, {"member": "1 and 1", "note": "Its own record lists a doubt.", "r²SCAN+rVV10": 20.4, "PBEsol": 17.9, "LDA": 20.8}, {"member": "2 and 2", "r²SCAN+rVV10": 21.2, "PBEsol": 19.4, "LDA": 23.0}], "agreement": {"margin": 0.4, "all methods": {"on_each_member's_sign": {"agree": 3, "disagree": 0}, "on_each_pair's_order": {"agree": 3, "disagree": 0}}, "PBEsol against r²SCAN+rVV10": {"on_each_member's_sign": {"agree": 3, "disagree": 0}, "on_each_pair's_order": {"agree": 3, "disagree": 0}, "mean_difference": -2.0, "mean_absolute_difference_as_percent_of_the_mean_size": 11.4, "mean_absolute_difference_in_changes_between_members_as_percent_of_their_mean_size": 7.8}, "LDA against r²SCAN+rVV10": {"on_each_member's_sign": {"agree": 3, "disagree": 0}, "on_each_pair's_order": {"agree": 3, "disagree": 0}, "mean_difference": 1.37, "mean_absolute_difference_as_percent_of_the_mean_size": 7.8, "mean_absolute_difference_in_changes_between_members_as_percent_of_their_mean_size": 14.7}}}, {"quantity": "the permittivity between fields of ±1 MV/cm normal to the layers", "methods_and_checks": ["DFT in VASP at 0 K, in small ordered cells, from structures that the learned potential PET-MAD proposed. Each functional has its own relaxations. Of the checks against measurements that bear on such cells, r²SCAN+rVV10 passed none and missed 1, as the members' records say. None was of a superlattice."], "members": [{"member": "3 and 1", "note": "Its own record lists a doubt.", "r²SCAN+rVV10": 88.5, "PBEsol": 103.0, "LDA": 76.5}, {"member": "1 and 1", "note": "Its own record lists a doubt.", "r²SCAN+rVV10": 49.0, "PBEsol": 55.6, "LDA": 48.0}, {"member": "2 and 2", "r²SCAN+rVV10": 47.0, "PBEsol": 51.4, "LDA": 43.3}], "agreement": {"margin": 2.3, "all methods": {"on_each_member's_sign": {"agree": 3, "disagree": 0}, "on_each_pair's_order": {"agree": 2, "disagree": 0, "too_close_to_tell": 1}}, "PBEsol against r²SCAN+rVV10": {"on_each_member's_sign": {"agree": 3, "disagree": 0}, "on_each_pair's_order": {"agree": 2, "disagree": 0, "too_close_to_tell": 1}, "mean_difference": 8.5, "mean_absolute_difference_as_percent_of_the_mean_size": 13.8, "mean_absolute_difference_in_changes_between_members_as_percent_of_their_mean_size": 24.3}, "LDA against r²SCAN+rVV10": {"on_each_member's_sign": {"agree": 3, "disagree": 0}, "on_each_pair's_order": {"agree": 2, "disagree": 0, "too_close_to_tell": 1}, "mean_difference": -5.57, "mean_absolute_difference_as_percent_of_the_mean_size": 9.1, "mean_absolute_difference_in_changes_between_members_as_percent_of_their_mean_size": 26.5}}}]}